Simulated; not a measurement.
{"formula": "InCl3", "space_group": "C2/m", "property": "relaxed structure and ground state", "method": {"name": "PBE", "program": "VASP 6.6.1", "in_general": "The crystal is relaxed with density functional theory in VASP, a plane-wave PAW code, using PBE, a GGA functional, with spin. DFT starts from a learned potential's guess (PET-MAD or PET-OMat) where that lies near the starting structure, and from the starting structure too where the guess goes far. A few collinear magnetic orders are tried wherever a moment survives, and the relaxation keeps the starting symmetry unless such an order lowers it. All this is at 0 K, for perfectly ordered crystals, without zero-point energy, spin–orbit coupling, a Hubbard U or long-range dispersion forces. VASP gives the energies, forces and stresses, and our own optimiser moves the atoms and the cell, with the stress corrected for the finite cutoff."}, "values": {"volume_Å3_per_atom": 32.15, "density_g_per_cm3": 2.86, "formation_energy_eV_per_atom": -1.149, "band_gap_eV": 3.55, "least_direct_gap_eV": 3.61, "magnetic_order": "none"}, "structure": {"cell": {"a": 6.586, "b": 11.403, "c": 7.156, "beta": 106.83}, "sites": [["In", "4g", 0, 0.1666, 0], ["Cl", "4i", 0.2044, 0, 0.2135], ["Cl", "8j", 0.2517, 0.1812, 0.7869]], "relaxed_in": "PBE", "starting_structure": "a calculated one from the Materials Cloud three-dimensional crystals database, as copied in the data set Massive Atomic Diversity", "before_relaxation": {"space_group": "C2/m", "cell": {"a": 6.454, "b": 11.174, "c": 6.597, "beta": 108.52}, "sites": [["In", "4g", 0, 0.1666, 0], ["Cl", "4i", 0.2167, 0, 0.2319], ["Cl", "8j", 0.2466, 0.1786, 0.7694]]}}, "notes_on_the_results": {"notes": ["Relaxed InCl₃: space group C2/m, 8 atoms in the primitive cell, 32.15 Å³ per atom, 2.86 g/cm³", "Neighbours: In has 6 Cl at 2.56 Å [InCl₆ octahedron, angles 84 to 95°]. Cl1 has 2 In at 2.56 Å (96° apart). Cl2 has 2 In at 2.56 Å (96° apart). The shortest In–In distance is 3.80 Å.", "The strongest bonds, judged by their lengths, form layers, and the shortest contact between those is Cl–Cl at 4.39 Å.", "Formation energy: −1.149 eV per atom, from tetragonal In (space group I4/mmm) and Cl₂ molecules.", "Magnetism: no moments survive from a start with parallel spins.", "Band gap (PBE): 3.55 eV, indirect, from a point near k = (0.17, 1, −0.17) to Γ. The least direct gap is 3.61 eV, at Γ. Here k is in the reciprocal axes of the conventional cell."]}, "run_times": {"this_calculation": ["VASP, PBE single point (8 atoms, 3×3×3 k-mesh, spin-polarised, light settings): 22 s on 16 vCPUs (Intel Xeon).", "The learned potential PET-OMat, finite-difference Hessian to precondition DFT's relaxation, 3 runs (8 atoms): 14 s each on 4 vCPUs (Intel Xeon), summing to 42 s.", "VASP, PBE relaxation, 3 runs (8 atoms): from 72 s (3×3×3 k-mesh, 3 steps) to 3.0 min (100 k-points, 3 steps) on 16 vCPUs (AMD EPYC), summing to 6.4 min.", "VASP, PBE single point with band energies (8 atoms, 32 k-points, bands at 137 k-points): 2.6 min on 16 vCPUs (Intel Xeon).", "Together these used 2.5 vCPU-hours."]}}